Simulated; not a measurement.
{"formula": "Y3ScAl8", "space_group": "P3m1", "property": "optical response and colour of a metal", "method": {"name": "r²SCAN", "program": "dft", "known_error": "In our tests on 21 metals, its reflectance near 633 nm missed the measured one by 4 percentage points in the median, but by 19 to 28 in copper, TiN and AuAl₂, and in an earlier test by 38 in VN."}, "notes": ["The spectrum is that of independent particles, without local fields or spin–orbit coupling. The free electrons' damping isn't calculated, but taken as 0.1 eV. The transitions between bands are smeared by 0.1 eV, and their lifetimes, which would smooth peaks and dips, are left out.", "A reflectance is a flat surface's at normal incidence, and the colour is that of its mirror reflection in daylight. They and ε are means over polarisations. The film is free-standing and has that mean ε, and the sunlight is AM1.5G. The sphere is far smaller than the wavelength, and a value for a range is a mean over photon energy.", "The lowest plasmon is taken as the first energy at which ε₁ rises through zero with an ε₂ under 2, or under 5 if that zero is sharp. The strongest peak of energy loss can lie far higher. Over 8 eV ε₁ often grazes zero, so the plasmon can be many eV wide, and another zero could have counted. Its energy hasn't been tested against measurement."], "caution": "The crystal's structure or ground state is in some doubt; see the notes after the results.", "structure": {"cell": {"a": 5.479, "c": 9.08}, "sites": [["Y", "1a", 0, 0, 0], ["Y", "1a", 0, 0, 0.3674], ["Y", "1b", "1/3", "2/3", 0.5048], ["Sc", "1b", "1/3", "2/3", 0.8678], ["Al", "1c", "2/3", "1/3", 0.4372], ["Al", "1c", "2/3", "1/3", 0.9347], ["Al", "3d", 0.4963, 0.5037, 0.1825], ["Al", "3d", 0.8368, 0.1632, 0.6894]], "relaxed_in": "r²SCAN", "starting_structure": "a calculated one from the Alexandria database"}, "values": {"unscreened_plasma_energy_of_free_electrons_eV": 3.84, "least_unscreened_plasma_energy_over_polarisations_eV": 3.71, "polarisation_of_plasmon_and_onset": "none, as they are those of the mean ε", "lowest_plasmon_eV": 14.53, "interband_onset_eV": null, "reflectance_percent": {"450 nm": 56, "550 nm": 56, "633 nm": 57, "650 nm": 56}, "permittivity_at_633_nm": {"ε1": 3.3, "ε2": 29}, "interband_ε2": {"0.5 eV": 72, "0.75 eV": 42, "1 eV": 35, "1.25 eV": 25, "1.5 eV": 21, "2 eV": 28, "3 eV": 19, "5 eV": 7.9}, "colour_CIELAB": {"L*": 80, "a*": 1, "b*": 1, "C*": 1}, "sunlight_absorbed_by_an_opaque_piece_percent": 41, "daylight_through_a_10_nm_film_percent": 18, "width_of_hyperbolic_range_eV": 0.0, "absorption_of_a_small_sphere_in_water_um2_per_um3": {"400 to 700 nm": 12, "700 to 1350 nm": 5.1}, "mean_interband_ε2_from_800_to_2500_nm": 36}, "ground_state": {"method": "r²SCAN", "program": "dft", "energy_above_hull_meV_per_atom": 20, "magnetic_order": "none"}, "notes_on_the_results": {"notes": ["The free electrons' plasma energy is 3.84 eV (3.7 across c and 4.1 along c). The mean ε₁ first rises through zero at 1.38 eV, but with an ε₂ of 22 that is too damped to count as a plasmon. The lowest zero that is sharp, or has little loss, is the plasmon at 14.53 eV.", "Up to 8 eV, the mean ε₂ of the transitions between bands has a local peak of 29 at 2.0 eV. It is already over 1 at 0.3 eV, the lowest energy that is looked at, so no onset is given. A clear window, in which it stays under 1 just above the plasmon, is looked for only where the plasmon lies under 5 eV.", "At 633 nm, depending on the polarisation, it reflects 60% across c and 53% along c, a contrast of 6 points by the unrounded values.", "The absorption of a small sphere of it in water has no strong, clear peak between 0.5 and 5 eV, but rises to 59 μm² per μm³ by 5 eV. The sphere's plasmon needs ε₁ near −3.5 and a small ε₂.", "From 1.25 eV to 1.77 eV, ε₁ is negative for one polarisation and positive for another, and that is the widest of several such stretches. But to count as hyperbolic it has to be larger in size than ε₂ in both, and no such range is 0.05 eV wide. Within that stretch it comes nearest at 1.47 eV, where ε is 8.9 + 21i across c and −8.6 + 21i along c.", "The remaining notes are on the crystal's structure and ground state.", "Another structure of this formula, one from Alexandria in space group R3m, lies 13 meV per atom below the crystal."]}, "run_times": {"this_property": ["r²SCAN single point with independent-particle optics (12 atoms, 288 k-points, 125 bands, k·p interpolation between the k-points): 96 s on 4 vCPUs (AMD EPYC)."]}}